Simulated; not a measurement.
{"material": "amorphous SiO₂/largely crystalline HfO₂ with an oxide layer of 75% Mg and 25% Sr", "family": "dipole layers between amorphous silica and largely crystalline hafnia", "design": {"dopant": "Sr", "codopant": "Mg", "share": 75}, "added_cations_1e14_per_cm2": {"Mg": 5.44, "Sr": 1.81}, "method": "Learned potentials made this structure. NEP89 quenched the two films, and PET-MAD relaxed them, and then, with every mass set to 25 u, melted the middle of the stack at 5000 K, held it at 3200 K for 4.5 ps, cooled it to 1400 K in 9 ps and then to 100 K, and relaxed it. r²SCAN at 500 eV (PAW, Γ point, dipole correction) then relaxed it for up to 12 steps, towards 0.12 eV/Å. Atoms tagged 0 stayed where the potentials put them, and those tagged 2 moved as one body. The undoped stacks' and crystalline oxides' values were calculated beforehand in the DFT code, with the same PAW files. A threshold shift is the vacuum step of a blank, which is the same stack with a layer of HfO₂, less this stack's.", "check_against_measurements": "This method missed its check: for six elements, differences between mean shifts were 0.32 V off, where 0.25 was allowed and predicting no change gives 0.44. That supports a large change's direction, and not its size. The other quantities are unchecked. Measured with Sr alone, in other stacks: the most negative of five caps of unknown dose (Kirsch et al., Applied Physics Letters, 2008), whose shifts were 0.25 to 0.6 V in size (Sivasubramani et al., VLSI Symposium 2007).", "limits": "There is no silicon channel, gate metal or fixed charge, and the layer was put at the interface by hand. The potentials have no explicit long-range electrostatics. PET-MAD's energies favour large dipoles more than r²SCAN's do, so it probably exaggerates differences between layers. The slab's free faces can set its gap. The melt's height is fixed by an assumed volume for each oxide, which the added thickness mostly repeats.", "note": "This is one small glass. Its step scatters from glass to glass by 0.6 to 1.2 V, depending on the layer, so only the mean of many is a prediction. A state's shares are as the DFT code divides it among the atoms, and another division would give other shares.", "zero_of_the_shifts": "The blank only adds HfO₂ to HfO₂, which should shift nothing, yet its vacuum step lies 0.26 ± 0.05 V from that of the stack with no layer, for an unknown cause. So the zero of these shifts is unsure by about that much, and those from the blank were mostly more negative than the measured ones.", "threshold_shift_of_all_cells_V": {"mean": -0.595, "standard_error": 0.08, "cells": 128, "mean_from_the_stack_with_no_layer": -0.33}, "r2SCAN": {"vacuum_step_hafnia_less_silica_eV": -1.922, "slab_gap_eV": 3.842, "highest_filled_state_shares": {"O": 0.94, "Si": 0.04, "Hf": 0.01, "Mg": 0.01, "Sr": 0.0}, "lowest_empty_state_shares": {"O": 0.38, "Si": 0.0, "Hf": 0.62, "Mg": 0.0, "Sr": 0.0}, "threshold_shift_V": 0.54, "largest_force_left_eV_per_angstrom": 0.092, "dopants": {"Mg": {"effective_coordination_number": 4.37, "oxygen_bond_angstrom": 2.026, "share_of_its_oxygens_on_Si": 0.64, "share_of_its_oxygens_on_Hf": 0.55}, "Sr": {"effective_coordination_number": 4.66, "oxygen_bond_angstrom": 2.539, "share_of_its_oxygens_on_Si": 0.8, "share_of_its_oxygens_on_Hf": 0.4}}, "Si_O_Si_bridges": 40, "oxygens_on_one_Si": 16, "O_O_bonds": 0}, "structure_from_the_learned_potentials": {"cell_angstrom": [10.5, 10.5, 28.0], "elements": "O O O O O O O O Si O Si O O O Si O Si O O Si O Si O O Si Si Si O O O Si O O O Si O Si O O O Si O O O O O O O O Si Si Si Si O Si O O O O Si O O Si O Si O Si O O O Si Si Hf O O Hf Hf O O O O Hf O O O O O Hf O Hf O O O O Hf O O Hf O Hf O Hf O O O O O O Hf O O O O Hf Hf Hf O Hf O O Hf O O O Hf O Hf O O O Hf Hf O O Hf O Hf O O O Hf O Hf O Mg O Mg O O O Mg O Mg O O Mg Sr Mg Sr O", "tags": "0010101011011011001010000001111001010101011010001010001011110011101010112121222212122121111211212112121222112222121121221121221221221121111212111111111111111111", "positions_angstrom": [[5.346, 7.885, 5.381], [6.791, 5.822, 5.782], [7.957, 8.387, 12.021], [0.037, 2.566, 6.597], [6.602, 6.349, 11.633], [3.437, 4.273, 8.016], [6.606, 3.959, 12.253], [1.665, 0.792, 5.629], [3.841, 9.079, 11.163], [6.215, 0.301, 9.875], [1.586, 2.216, 6.391], [7.111, 4.735, 9.714], [8.732, 9.666, 9.86], [2.336, 8.826, 7.128], [7.799, 0.512, 9.459], [1.786, 3.188, 9.864], [7.77, 0.373, 6.23], [4.191, 5.452, 5.758], [4.47, 5.022, 10.969], [1.474, 7.513, 7.604], [5.484, 1.74, 11.8], [8.383, 5.905, 6.051], [7.542, 0.557, 7.826], [5.347, 9.317, 7.578], [9.937, 8.491, 5.841], [5.214, 8.133, 8.692], [2.143, 9.734, 5.767], [1.588, 5.526, 11.187], [5.356, 8.681, 11.917], [3.978, 8.256, 9.733], [9.307, 9.039, 11.252], [5.153, 6.782, 7.777], [8.458, 3.424, 7.917], [3.242, 6.168, 13.112], [2.932, 2.97, 8.831], [3.761, 0.126, 10.732], [5.375, 6.476, 6.18], [5.939, 6.758, 14.339], [8.534, 5.994, 7.677], [2.908, 8.647, 12.332], [9.028, 3.075, 6.419], [5.155, 2.537, 14.203], [2.762, 3.67, 12.62], [8.937, 9.77, 5.931], [9.802, 5.289, 9.797], [9.098, 7.178, 5.305], [3.725, 9.862, 5.326], [1.899, 6.135, 6.824], [8.435, 1.684, 10.342], [8.52, 4.809, 8.787], [6.618, 7.918, 11.236], [2.922, 4.879, 6.585], [5.168, 9.394, 5.949], [10.449, 7.977, 7.296], [5.636, 5.497, 15.355], [0.84, 8.941, 5.062], [6.546, 8.007, 9.633], [9.728, 10.159, 12.338], [5.87, 6.248, 16.84], [3.09, 5.089, 11.933], [6.382, 10.398, 5.516], [2.355, 1.893, 7.778], [0.486, 6.398, 10.287], [4.341, 2.326, 9.458], [6.198, 2.505, 12.997], [8.192, 1.866, 5.722], [4.95, 1.172, 10.401], [2.261, 3.598, 5.794], [1.416, 7.088, 9.158], [8.988, 4.465, 5.567], [6.118, 4.917, 11.008], [0.23, 4.028, 14.194], [3.878, 2.451, 22.512], [3.891, 0.87, 19.088], [2.589, 4.204, 22.882], [5.242, 0.754, 17.557], [1.212, 4.203, 21.413], [0.09, 9.453, 21.116], [7.87, 5.946, 20.922], [7.864, 9.448, 20.921], [9.595, 3.889, 15.371], [3.874, 9.451, 22.513], [9.795, 5.93, 17.56], [5.343, 5.952, 21.115], [5.028, 7.701, 22.934], [6.716, 4.14, 19.236], [2.616, 9.451, 20.93], [0.255, 4.265, 17.152], [1.592, 3.941, 15.146], [2.194, 6.245, 14.911], [9.476, 2.974, 17.989], [7.834, 7.7, 22.874], [6.85, 1.998, 17.049], [6.847, 4.439, 15.177], [1.211, 7.704, 21.414], [8.967, 0.555, 18.77], [2.583, 0.701, 22.884], [2.576, 9.72, 18.783], [1.439, 7.788, 19.094], [3.88, 5.951, 22.51], [9.042, 8.723, 17.325], [6.463, 4.203, 21.408], [4.055, 2.36, 16.981], [10.275, 7.704, 22.938], [5.03, 4.202, 22.935], [2.586, 7.704, 22.886], [9.472, 1.051, 15.855], [1.805, 5.888, 16.975], [9.123, 9.451, 22.505], [2.62, 5.955, 20.929], [0.092, 2.454, 21.116], [5.339, 9.453, 21.118], [1.436, 2.456, 17.317], [9.125, 2.452, 22.506], [3.379, 2.699, 15.046], [10.484, 0.975, 17.515], [5.026, 0.702, 22.937], [2.881, 2.648, 18.729], [7.833, 0.704, 22.87], [10.273, 0.702, 22.934], [0.209, 7.666, 17.285], [4.129, 7.238, 18.556], [7.836, 4.205, 22.883], [6.714, 7.636, 19.272], [6.456, 0.703, 21.405], [7.867, 2.46, 20.922], [7.682, 9.378, 18.638], [0.095, 5.954, 21.121], [10.277, 4.201, 22.936], [1.372, 0.764, 19.298], [1.21, 0.703, 21.412], [9.124, 5.95, 22.508], [0.348, 5.602, 13.817], [3.795, 9.754, 17.15], [6.459, 7.703, 21.404], [4.03, 4.519, 18.812], [2.616, 5.97, 18.832], [6.366, 9.538, 17.111], [1.163, 9.746, 17.236], [2.618, 2.449, 20.93], [5.758, 5.873, 18.75], [5.34, 2.453, 21.117], [7.773, 2.372, 18.782], [1.411, 4.245, 19.181], [9.076, 1.574, 12.17], [4.073, 4.975, 15.357], [1.157, 3.396, 11.538], [0.798, 7.798, 15.4], [3.459, 7.854, 15.256], [2.691, 0.937, 14.897], [2.438, 9.605, 15.542], [6.509, 0.662, 19.25], [4.367, 7.726, 13.477], [7.616, 1.89, 13.55], [10.354, 3.06, 12.93], [7.93, 2.689, 15.484], [8.779, 9.732, 14.707], [4.855, 8.085, 16.773], [8.109, 5.701, 13.573], [10.221, 7.668, 11.026]]}, "structure_after_r2SCAN": {"cell_angstrom": [10.5, 10.5, 28.0], "elements": "O O O O O O O O Si O Si O O O Si O Si O O Si O Si O O Si Si Si O O O Si O O O Si O Si O O O Si O O O O O O O O Si Si Si Si O Si O O O O Si O O Si O Si O Si O O O Si Si Hf O O Hf Hf O O O O Hf O O O O O Hf O Hf O O O O Hf O O Hf O Hf O Hf O O O O O O Hf O O O O Hf Hf Hf O Hf O O Hf O O O Hf O Hf O O O Hf Hf O O Hf O Hf O O O Hf O Hf O Mg O Mg O O O Mg O Mg O O Mg Sr Mg Sr O", "tags": "0010101011011011001010000001111001010101011010001010001011110011101010112121222212122121111211212112121222112222121121221121221221221121111212111111111111111111", "positions_angstrom": [[5.346, 7.885, 5.381], [6.791, 5.822, 5.782], [7.872, 8.411, 12.022], [0.037, 2.566, 6.597], [6.473, 6.387, 11.588], [3.437, 4.273, 8.016], [6.45, 3.972, 12.167], [1.665, 0.792, 5.629], [3.745, 9.137, 11.028], [6.211, 0.331, 9.881], [1.586, 2.216, 6.391], [7.086, 4.772, 9.689], [8.69, 9.685, 9.85], [2.336, 8.826, 7.128], [7.786, 0.538, 9.443], [1.82, 3.156, 9.894], [7.77, 0.373, 6.23], [4.191, 5.452, 5.758], [4.372, 5.064, 10.899], [1.474, 7.513, 7.604], [5.274, 1.695, 11.791], [8.383, 5.905, 6.051], [7.542, 0.557, 7.826], [5.347, 9.317, 7.578], [9.937, 8.491, 5.841], [5.214, 8.133, 8.692], [2.143, 9.734, 5.767], [1.505, 5.505, 11.112], [5.248, 8.766, 11.842], [3.939, 8.206, 9.683], [9.237, 9.066, 11.245], [5.153, 6.782, 7.777], [8.458, 3.424, 7.917], [3.048, 6.297, 12.967], [2.932, 2.97, 8.831], [3.686, 0.141, 10.484], [5.375, 6.476, 6.18], [5.678, 6.935, 14.188], [8.534, 5.994, 7.677], [2.76, 8.79, 12.181], [9.028, 3.075, 6.419], [4.996, 2.628, 14.132], [2.683, 3.752, 12.617], [8.937, 9.77, 5.931], [9.774, 5.292, 9.795], [9.098, 7.178, 5.305], [3.725, 9.862, 5.326], [1.899, 6.135, 6.824], [8.415, 1.733, 10.293], [8.52, 4.809, 8.787], [6.524, 7.963, 11.229], [2.922, 4.879, 6.585], [5.168, 9.394, 5.949], [10.449, 7.977, 7.296], [5.344, 5.684, 15.201], [0.84, 8.941, 5.062], [6.535, 8.054, 9.629], [9.619, 10.208, 12.321], [5.512, 6.492, 16.657], [3.0, 5.153, 11.848], [6.382, 10.398, 5.516], [2.355, 1.893, 7.778], [0.421, 6.434, 10.265], [4.384, 2.381, 9.394], [6.023, 2.538, 12.907], [8.192, 1.866, 5.722], [4.909, 1.181, 10.318], [2.261, 3.598, 5.794], [1.383, 7.114, 9.163], [8.988, 4.465, 5.567], [6.029, 4.955, 10.932], [-0.024, 4.194, 14.024], [3.424, 2.701, 22.261], [3.454, 1.107, 18.842], [2.135, 4.454, 22.631], [4.82, 0.998, 17.305], [0.758, 4.453, 21.162], [-0.364, 9.704, 20.865], [7.416, 6.196, 20.671], [7.41, 9.698, 20.67], [9.279, 4.103, 15.131], [3.42, 9.701, 22.262], [9.384, 6.175, 17.281], [4.889, 6.202, 20.864], [4.574, 7.951, 22.682], [6.281, 4.374, 18.994], [2.162, 9.702, 20.679], [-0.136, 4.5, 16.963], [1.313, 4.16, 14.989], [1.867, 6.45, 14.694], [9.023, 3.224, 17.719], [7.38, 7.95, 22.623], [6.447, 2.205, 16.824], [6.563, 4.634, 15.081], [0.757, 7.954, 21.163], [8.529, 0.812, 18.55], [2.129, 0.952, 22.633], [2.157, 9.959, 18.53], [1.004, 8.029, 18.851], [3.426, 6.201, 22.259], [8.656, 8.954, 17.124], [6.009, 4.453, 21.156], [3.641, 2.604, 16.757], [9.821, 7.954, 22.686], [4.576, 4.452, 22.684], [2.132, 7.954, 22.635], [9.11, 1.243, 15.645], [1.414, 6.148, 16.738], [8.669, 9.701, 22.254], [2.166, 6.205, 20.678], [-0.362, 2.704, 20.865], [4.885, 9.704, 20.866], [1.002, 2.679, 17.124], [8.671, 2.702, 22.255], [3.122, 2.932, 14.717], [10.076, 1.201, 17.318], [4.572, 0.953, 22.686], [2.48, 2.895, 18.47], [7.379, 0.954, 22.619], [9.819, 0.952, 22.683], [-0.174, 7.895, 17.029], [3.713, 7.492, 18.332], [7.382, 4.455, 22.632], [6.274, 7.91, 19.034], [6.002, 0.953, 21.154], [7.412, 2.71, 20.671], [7.263, 9.631, 18.397], [-0.359, 6.204, 20.87], [9.823, 4.451, 22.685], [0.93, 0.97, 19.067], [0.755, 0.953, 21.161], [8.67, 6.2, 22.257], [0.088, 5.755, 13.576], [3.395, 9.982, 16.911], [6.005, 7.953, 21.153], [3.606, 4.766, 18.596], [2.213, 6.225, 18.594], [5.975, 9.787, 16.857], [0.774, 9.983, 16.972], [2.164, 2.699, 20.679], [5.356, 6.118, 18.545], [4.886, 2.704, 20.866], [7.34, 2.614, 18.543], [0.968, 4.514, 18.928], [8.96, 1.645, 12.133], [3.789, 5.158, 15.181], [1.066, 3.43, 11.49], [0.38, 8.016, 15.13], [3.107, 8.056, 15.06], [2.398, 1.177, 14.623], [2.085, 9.853, 15.27], [6.058, 0.903, 19.008], [4.133, 7.876, 13.355], [7.436, 1.928, 13.447], [10.203, 3.151, 12.81], [7.649, 2.829, 15.328], [8.504, 9.831, 14.552], [4.484, 8.326, 16.576], [7.91, 5.897, 13.586], [10.151, 7.696, 11.01]]}, "run_times": ["melt and quench of 2 cells with the learned potential PET-MAD, 64 runs (160 atoms): 2,382 to 5,599 s each on 4 vCPUs (AMD EPYC, Intel Xeon).", "r²SCAN relaxation, 128 runs (160 atoms): 110 to 929 s each on 16 vCPUs (AMD EPYC, Intel Xeon).", "HSE06 single point, 4 runs (160 atoms): 426 to 671 s each on 16 vCPUs (AMD EPYC)."]}